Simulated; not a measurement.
{"fragment": "Al(dmap)(CH3)", "formula": "AlC6H15NO", "abbreviations": {"dmap": "1-dimethylamino-2-propoxide, C5H12NO"}, "face": "Cu(111)", "about": "Part of a network of reactions for the thermal atomic layer deposition of Cu on itself. The slab was cut from the crystal at rev-vdW-DF2's lattice (a = 3.608 Å), and is 6.2 Å thick, with its lowest 50% of atoms held. In rev-vdW-DF2's tests of this slab with Cl, CO and an adatom, a finer k-mesh than the energies' moved an energy of adsorption by up to 0.02 eV (1.4%), a wider cell (where the site was the same) by 0.03 eV (2.2%), and more held layers by 0.04 eV (3.0%), where the percentages are of those energies' mean size.", "method": "Plane-wave PAW DFT. rev-vdW-DF2 made the structures and vibrations, from starts that learned potentials proposed, and r²SCAN+rVV10, optB88-vdW and RPBE are single points on those structures. optB88-vdW is close kin to rev-vdW-DF2, so their agreement shows little, and RPBE has no dispersion, so it binds large fragments too weakly. A star marks what is adsorbed. Each fragment is alone in its cell on a clean face, where a film that grows is crowded and rough. Energies are electronic, with no zero-point energy unless they say so. The slab is Cu64, with its lowest 32 atoms held, in a cell of 0.90 nm² by 25 Å, with a dipole correction. Its k-mesh is 2×2 shifted for structures and 4×4 shifted for energies, which are extrapolated from a Gaussian smearing of 0.2 eV. Each energy had a search for lower electronic states. rev-vdW-DF2's also tested for a magnet, and the other methods have spin only where it found one. Free molecules and solids were relaxed in rev-vdW-DF2 too, in cells and meshes of their own, and each method has one cutoff for them and the slab. Atoms count as bonded within 1.22 times the sum of their covalent radii plus 0.1 Å, and hollows of different stacking aren't told apart. Wavenumbers are with the slab held still, so by the reduced mass the stretch of a bond to one of its atoms is too low, by up to about half where that atom is much the lighter.", "search": "The learned potential PET-MAD relaxed 112 starts, which were made by docking it at random sites. It then tried 96 changes to the lowest. Another learned potential relaxed 144 more starts. DFT relaxed 5 of the proposed structures.", "known_errors": ["Against 9 binding energies of H, O and small molecules on Ru, Rh and Ir, derived from measurements, the mean absolute error was 0.33 eV (29% of the mean size) in rev-vdW-DF2, 0.49 (43%) in r²SCAN+rVV10, 0.33 (29%) in optB88-vdW and 0.29 (25%) in RPBE. In rev-vdW-DF2, all of them were too strong. RPBE's error is mostly that of NH₃ and two alkanes, which it binds too weakly or not at all. In rev-vdW-DF2, 7 differences between them of over 0.2 eV (0.61 on average) were 25% off, and 100% had the right sign. So rev-vdW-DF2 missed our pass mark (0.2 eV and 25%, with differences under 50% off and 85% right in sign). Trends between faces are barely tested. No measured case had a halogen, a precursor or a large ligand, or was on Mo or a compound.", "In all 26 whole reactions that were checked against tabulated enthalpies (of metal halides, carbonyls and RuO₄), all four methods put the way from the gaseous precursor to the film too far uphill, by a mean 1.6 to 1.9 eV a molecule (47% to 57% of the mean size). Their spread doesn't show this error, and how it's shared among the steps is unknown.", "A random 75 early fragments were searched again, about three times as hard and from another seed. In rev-vdW-DF2 that found a state over 0.1 eV lower (3% of a mean formation energy) in 6 of them, by at most 0.8 eV. The larger ones among them had had about 50 to 65 starts on PET-MAD, where later ones have 112."], "formation_energy_eV": {"reaction": "Al(solid) + 6 CH4(g) + H2O(g) + NH3(g) → Al(dmap)(CH3)* + 7 H2(g)", "rev-vdW-DF2": 2.5, "r²SCAN+rVV10": 2.75, "optB88-vdW": 2.11, "RPBE": 5.28, "range": "3.17 eV, 100% of their mean size (0.64 eV without RPBE)", "signs": "agree"}, "in_rev-vdW-DF2": {"bonded": "Al to 3 Cu; O to 1 Cu", "bonds_to_the_slab_Å": {"Al1–Cu(s)": [2.53, 2.62, 2.92], "O12–Cu(s)": [2.17]}, "own_bonds_Å": {"Al1–C2": 1.99, "C6–C10": 1.52, "Al1–O12": 1.81, "C10–O12": 1.43, "C10–C13": 1.53, "Al1–N16": 2.14, "C13–N16": 1.5, "N16–C17": 1.48, "N16–C21": 1.48}, "bader_charge_e": 0.49, "bader_charges_e": {"Al1": 2.08, "C2": -0.69, "C6": 0.02, "C10": 0.52, "O12": -1.28, "C13": 0.27, "N16": -1.1, "C17": 0.3, "C21": 0.27}, "work_function_eV": {"clean": 5.02, "with_it": 3.3}, "d_band_centre_of_the_bonded_atoms_when_clean_eV": -2.44, "largest_move_of_a_slab_atom_Å": 0.14, "wavenumbers_cm-1": "36 41 45 72 96 101 121 153 162 179 210 228 236 238 257 289 300 332 392 408 475 488 526 573 622 642 654 819 847 909 922 974 1003 1060 1069 1082 1110 1158 1161 1168 1222 1252 1292 1316 1344 1354 1382 1388 1400 1412 1423 1425 1426 1439 1440 1452 1455 2835 2899 2901 2913 2924 2927 2974 2979 2987 2988 3001 3003 3004 3013 3060", "poses_and_their_eV_above_it_on_the_structures_mesh": [["Al to 3 Cu; O to 1 Cu", 0.0], ["Al to 3 Cu", 0.03]], "structure_Å": "Al1 0.00 0.00 2.21; C2 -1.51 0.73 3.28; H3 -2.35 0.01 3.37; H4 -1.21 1.04 4.29; H5 -1.91 1.62 2.76; C6 3.22 1.80 3.81; H7 3.69 2.37 2.99; H8 4.01 1.50 4.52; H9 2.50 2.46 4.31; C10 2.52 0.58 3.23; H11 3.27 -0.04 2.70; O12 1.52 0.98 2.29; C13 1.81 -0.24 4.31; H14 2.53 -0.74 4.98; H15 1.17 0.43 4.90; N16 0.92 -1.26 3.67; C17 -0.05 -1.81 4.64; H18 0.48 -2.35 5.45; H19 -0.64 -0.99 5.07; H20 -0.72 -2.51 4.13; C21 1.74 -2.39 3.16; H22 1.09 -3.12 2.66; H23 2.27 -2.88 4.00; H24 2.48 -2.04 2.43; Cu(s) 0.43 -1.16 0.01; Cu(s) -0.83 1.04 -0.04; Cu(s) 1.76 1.06 0.14"}, "run_times": ["a search for a fragment's poses with the learned potential PET-MAD (88 atoms): 492 s on 16 vCPUs (AMD EPYC).", "relaxations with a learned potential, and not DFT (88 atoms): 22 s on one shared H100.", "rev-vdW-DF2 relaxation of a slab, 6 runs (64 to 88 atoms): 33 to 590 s each on 16 vCPUs (AMD EPYC, Intel Xeon).", "rev-vdW-DF2 single point on a slab, with a search for lower electronic states, 4 runs (64 to 88 atoms): 22 to 844 s each on 16 vCPUs (AMD EPYC, Intel Xeon).", "r²SCAN+rVV10 single point on a slab, with a search for lower electronic states, 2 runs (64 to 88 atoms): 210 to 874 s each on 16 vCPUs (AMD EPYC, Intel Xeon).", "optB88-vdW single point on a slab, with a search for lower electronic states, 2 runs (64 to 88 atoms): 67 to 73 s each on 16 vCPUs (AMD EPYC, Intel Xeon).", "RPBE single point on a slab, with a search for lower electronic states, 2 runs (64 to 88 atoms): 50 to 114 s each on 16 vCPUs (AMD EPYC, Intel Xeon).", "rev-vdW-DF2 force constants of an adsorbate by finite differences in the DFT code, 4 runs (88 atoms): 828 to 1,388 s each on 16 vCPUs (AMD EPYC, Intel Xeon)."]}